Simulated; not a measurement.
{"series": "Wet etching by H₃PO₄, with no further water molecules: Si–NH₂, with NH₂ or OH on the centre", "what_changes": "the number of OH groups on the centre", "about": "These values are gathered from the members' own records, and the series may have further members that aren't given here. A pair of members is compared in the methods that have both. The methods disagree on it if two put it in opposite orders, each by more than any stated margin, and it's otherwise too close to tell if one is within that margin. Signs are counted likewise. A percentage is null where the mean size is within the margin. Agreement between methods doesn't show that they're right.", "quantities": [{"quantity": "the free-energy barrier at 25 °C, in kJ/mol, as the largest rise from the separate reactants, their complex or an intermediate", "methods_and_checks": ["Each cluster is a free molecule, whose name gives the bond that breaks after a dash, or as atoms 1 and 2 of its SMILES, and one step's rate isn't a film's etch rate. The functionals' values are def2-TZVPD single points by PySCF 2.15.1, in SMD water unless another continuum is named, on B3LYP-D4's structures, which a learned potential proposed, and with B3LYP-D4's vibrations. Any CCSD(T) is Psi4 1.11's DLPNO, with MP2's correction to the basis limit and ωB97M-V's solvation. The separate reactants are the cluster alone, and the etchant with its waters, each at 1 mol/L but for water, which is pure. Every method's barrier is along the path whose top is the lowest found by ωB97M-V, though it may start from a minimum beside that path, and every method's highest free energy is on that same path, which needn't be the lowest by the other methods. These calculations missed their check against measurements. ωB97M-V's barriers are 13 kJ/mol (17%) off on average for molecules in water, and order 49 of 53 clearly different pairs rightly, but its differences are about as far off as the measured ones are large. Against films' etch rates it's 27 kJ/mol (30%) off for Si, Ge and their compounds, and 44 (54%) too low for metals' oxides. It orders only 24 of 35 clear pairs of films rightly, and wrongly makes nitride faster than silica in dilute HF, and Ge slower than Si in H₂O₂."], "members": [{"member": "Si(NH₂)₃–NH₂", "note": "Associative.", "ωB97M-V": 33.2, "PBE0-D3(BJ)": 38.1, "r²SCAN-D4": 37.4, "LC-ωPBE-D3(BJ)": 40.2, "CCSD(T)": 36.1, "ωB97M-V in C-PCM": 26.2}, {"member": "Si(OH)₃–NH₂", "note": "Associative.", "ωB97M-V": 21.8, "PBE0-D3(BJ)": 24.3, "r²SCAN-D4": 23.6, "LC-ωPBE-D3(BJ)": 28.3, "CCSD(T)": 22.6, "ωB97M-V in C-PCM": 14.7}], "agreement": {"margin": 4.0, "all methods": {"on_each_member's_sign": {"agree": 2, "disagree": 0}, "on_each_pair's_order": {"agree": 1, "disagree": 0}}, "PBE0-D3(BJ) against ωB97M-V": {"on_each_member's_sign": {"agree": 2, "disagree": 0}, "on_each_pair's_order": {"agree": 1, "disagree": 0}, "mean_difference": 3.7, "mean_absolute_difference_as_percent_of_the_mean_size": 13.5, "mean_absolute_difference_in_changes_between_members_as_percent_of_their_mean_size": 21.1}, "r²SCAN-D4 against ωB97M-V": {"on_each_member's_sign": {"agree": 2, "disagree": 0}, "on_each_pair's_order": {"agree": 1, "disagree": 0}, "mean_difference": 3.0, "mean_absolute_difference_as_percent_of_the_mean_size": 10.9, "mean_absolute_difference_in_changes_between_members_as_percent_of_their_mean_size": 21.1}, "LC-ωPBE-D3(BJ) against ωB97M-V": {"on_each_member's_sign": {"agree": 2, "disagree": 0}, "on_each_pair's_order": {"agree": 1, "disagree": 0}, "mean_difference": 6.75, "mean_absolute_difference_as_percent_of_the_mean_size": 24.5, "mean_absolute_difference_in_changes_between_members_as_percent_of_their_mean_size": 4.4}, "CCSD(T) against ωB97M-V": {"on_each_member's_sign": {"agree": 2, "disagree": 0}, "on_each_pair's_order": {"agree": 1, "disagree": 0}, "mean_difference": 1.85, "mean_absolute_difference_as_percent_of_the_mean_size": 6.7, "mean_absolute_difference_in_changes_between_members_as_percent_of_their_mean_size": 18.4}, "ωB97M-V in C-PCM against ωB97M-V": {"on_each_member's_sign": {"agree": 2, "disagree": 0}, "on_each_pair's_order": {"agree": 1, "disagree": 0}, "mean_difference": -7.05, "mean_absolute_difference_as_percent_of_the_mean_size": 25.6, "mean_absolute_difference_in_changes_between_members_as_percent_of_their_mean_size": 0.9}}}, {"quantity": "the path's highest free energy above the separate reactants at 25 °C, in kJ/mol", "methods_and_checks": ["Each cluster is a free molecule, whose name gives the bond that breaks after a dash, or as atoms 1 and 2 of its SMILES, and one step's rate isn't a film's etch rate. The functionals' values are def2-TZVPD single points by PySCF 2.15.1, in SMD water unless another continuum is named, on B3LYP-D4's structures, which a learned potential proposed, and with B3LYP-D4's vibrations. Any CCSD(T) is Psi4 1.11's DLPNO, with MP2's correction to the basis limit and ωB97M-V's solvation. The separate reactants are the cluster alone, and the etchant with its waters, each at 1 mol/L but for water, which is pure. Every method's barrier is along the path whose top is the lowest found by ωB97M-V, though it may start from a minimum beside that path, and every method's highest free energy is on that same path, which needn't be the lowest by the other methods. These calculations missed their check against measurements. ωB97M-V's barriers are 13 kJ/mol (17%) off on average for molecules in water, and order 49 of 53 clearly different pairs rightly, but its differences are about as far off as the measured ones are large. Against films' etch rates it's 27 kJ/mol (30%) off for Si, Ge and their compounds, and 44 (54%) too low for metals' oxides. It orders only 24 of 35 clear pairs of films rightly, and wrongly makes nitride faster than silica in dilute HF, and Ge slower than Si in H₂O₂."], "members": [{"member": "Si(NH₂)₃–NH₂", "ωB97M-V": -13.8, "PBE0-D3(BJ)": -19.2, "r²SCAN-D4": -20.5, "LC-ωPBE-D3(BJ)": -19.0, "CCSD(T)": -8.9, "ωB97M-V in C-PCM": 1.7}, {"member": "Si(OH)₃–NH₂", "ωB97M-V": -6.9, "PBE0-D3(BJ)": -13.1, "r²SCAN-D4": -16.8, "LC-ωPBE-D3(BJ)": -9.7, "CCSD(T)": -4.3, "ωB97M-V in C-PCM": -3.7}], "agreement": {"margin": 4.0, "all methods": {"on_each_member's_sign": {"agree": 0, "disagree": 0, "too_close_to_tell": 2}, "on_each_pair's_order": {"agree": 0, "disagree": 1}}, "PBE0-D3(BJ) against ωB97M-V": {"on_each_member's_sign": {"agree": 2, "disagree": 0}, "on_each_pair's_order": {"agree": 1, "disagree": 0}, "mean_difference": -5.8, "mean_absolute_difference_as_percent_of_the_mean_size": 56.0, "mean_absolute_difference_in_changes_between_members_as_percent_of_their_mean_size": 11.6}, "r²SCAN-D4 against ωB97M-V": {"on_each_member's_sign": {"agree": 2, "disagree": 0}, "on_each_pair's_order": {"agree": 0, "disagree": 0, "too_close_to_tell": 1}, "mean_difference": -8.3, "mean_absolute_difference_as_percent_of_the_mean_size": 80.2, "mean_absolute_difference_in_changes_between_members_as_percent_of_their_mean_size": 46.4}, "LC-ωPBE-D3(BJ) against ωB97M-V": {"on_each_member's_sign": {"agree": 2, "disagree": 0}, "on_each_pair's_order": {"agree": 1, "disagree": 0}, "mean_difference": -4.0, "mean_absolute_difference_as_percent_of_the_mean_size": 38.6, "mean_absolute_difference_in_changes_between_members_as_percent_of_their_mean_size": 34.8}, "CCSD(T) against ωB97M-V": {"on_each_member's_sign": {"agree": 2, "disagree": 0}, "on_each_pair's_order": {"agree": 1, "disagree": 0}, "mean_difference": 3.75, "mean_absolute_difference_as_percent_of_the_mean_size": 36.2, "mean_absolute_difference_in_changes_between_members_as_percent_of_their_mean_size": 33.3}, "ωB97M-V in C-PCM against ωB97M-V": {"on_each_member's_sign": {"agree": 0, "disagree": 0, "too_close_to_tell": 2}, "on_each_pair's_order": {"agree": 0, "disagree": 1}, "mean_difference": 9.35, "mean_absolute_difference_as_percent_of_the_mean_size": 90.3, "mean_absolute_difference_in_changes_between_members_as_percent_of_their_mean_size": 178.3}}}, {"quantity": "the free energy of the whole reaction with the neutral reagent, between separate molecules with no explicit water at 25 °C, in kJ/mol", "methods_and_checks": ["Each cluster is a free molecule, whose name gives the bond that breaks after a dash, or as atoms 1 and 2 of its SMILES, and one step's rate isn't a film's etch rate. The functionals' values are def2-TZVPD single points by PySCF 2.15.1, in SMD water unless another continuum is named, on B3LYP-D4's structures, which a learned potential proposed, and with B3LYP-D4's vibrations. Any CCSD(T) is Psi4 1.11's DLPNO, with MP2's correction to the basis limit and ωB97M-V's solvation. The separate reactants are the cluster alone, and the etchant with its waters, each at 1 mol/L but for water, which is pure.", "Against eight measured equilibria, ωB97M-V's net reactions are 28 kJ/mol (109%) too favourable for the four in which HF replaces a borate's OH, and 6 (47%) off on average for the rest."], "members": [{"member": "Si(NH₂)₃–NH₂", "note": "The form of N[Si](N)(N)OP(=O)(O)O that is used has NH₃(Si) and O(P) in place of the named form's NH₂(Si) and OH(P), since none was found that is clearly lower by ωB97M-V.", "ωB97M-V": -85.9, "PBE0-D3(BJ)": -88.6, "r²SCAN-D4": -91.3, "LC-ωPBE-D3(BJ)": -91.4, "CCSD(T)": -85.3, "ωB97M-V in C-PCM": -76.3}, {"member": "Si(OH)₃–NH₂", "ωB97M-V": -37.0, "PBE0-D3(BJ)": -35.3, "r²SCAN-D4": -38.9, "LC-ωPBE-D3(BJ)": -35.6, "CCSD(T)": -39.1, "ωB97M-V in C-PCM": -44.4}], "agreement": {"margin": 4.0, "all methods": {"on_each_member's_sign": {"agree": 2, "disagree": 0}, "on_each_pair's_order": {"agree": 1, "disagree": 0}}, "PBE0-D3(BJ) against ωB97M-V": {"on_each_member's_sign": {"agree": 2, "disagree": 0}, "on_each_pair's_order": {"agree": 1, "disagree": 0}, "mean_difference": -0.5, "mean_absolute_difference_as_percent_of_the_mean_size": 3.6, "mean_absolute_difference_in_changes_between_members_as_percent_of_their_mean_size": 9.0}, "r²SCAN-D4 against ωB97M-V": {"on_each_member's_sign": {"agree": 2, "disagree": 0}, "on_each_pair's_order": {"agree": 1, "disagree": 0}, "mean_difference": -3.65, "mean_absolute_difference_as_percent_of_the_mean_size": 5.9, "mean_absolute_difference_in_changes_between_members_as_percent_of_their_mean_size": 7.2}, "LC-ωPBE-D3(BJ) against ωB97M-V": {"on_each_member's_sign": {"agree": 2, "disagree": 0}, "on_each_pair's_order": {"agree": 1, "disagree": 0}, "mean_difference": -2.05, "mean_absolute_difference_as_percent_of_the_mean_size": 5.6, "mean_absolute_difference_in_changes_between_members_as_percent_of_their_mean_size": 14.1}, "CCSD(T) against ωB97M-V": {"on_each_member's_sign": {"agree": 2, "disagree": 0}, "on_each_pair's_order": {"agree": 1, "disagree": 0}, "mean_difference": -0.75, "mean_absolute_difference_as_percent_of_the_mean_size": 2.2, "mean_absolute_difference_in_changes_between_members_as_percent_of_their_mean_size": 5.5}, "ωB97M-V in C-PCM against ωB97M-V": {"on_each_member's_sign": {"agree": 2, "disagree": 0}, "on_each_pair's_order": {"agree": 1, "disagree": 0}, "mean_difference": 1.1, "mean_absolute_difference_as_percent_of_the_mean_size": 13.8, "mean_absolute_difference_in_changes_between_members_as_percent_of_their_mean_size": 34.8}}}]}